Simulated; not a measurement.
{"formula": "CaPtP", "space_group": "Pmc2_1", "property": "Seebeck coefficient against doping and temperature", "of": {"carriers": "electrons"}, "method": {"name": "Boltzmann equation at a constant relaxation time, on r²SCAN's bands with spin–orbit coupling", "program": "The DFT code and BoltzTraP2 26.3.1", "known_error": "In our tests on six undoped semimetals at 300 K, it had the wrong sign in four, and missed the measured coefficients by 9 to 177 μV/K. In later tests with the DFT code on ScAs and WSi₂, whose bands overlap by over 1 eV, it had the right signs, and missed their small coefficients by up to 7 μV/K. Our only test on a doped crystal whose bands overlap by over 0.1 eV in r²SCAN was Cu₃SbSe₄, which is really a semiconductor, and there it missed measured coefficients by up to 340 μV/K. Our checks add no k-points between the lines that a note describes, so a value can occasionally be off by several times what they show, above all where many bands cross near an edge, as in a supercell."}, "notes": ["Each mass is that of one parabolic band with as many electrons and the same conductivity or Seebeck coefficient. Those are of the electrons alone, and count the undoped crystal's own among them.", "The values without an axis are for grains of all orientations side by side.", "While one sign of carrier conducts, the coefficient depends on how the relaxation time changes with energy, and not on its length. The second set of values has scattering in proportion to the density of states, which in doped crystals missed measurements by more, nearly always falling short, and sometimes had the wrong sign. Among undoped semimetals it had the measured sign in CoSi, NbP, NbAs, TaAs and ScAs, but on r²SCAN's bands not in Fe₂VAl.", "Doping only moves the Fermi level in the static crystal's bands, which is crude at 10²¹ per cm³. Phonon drag and polarons are left out, and whether the crystal can be so doped or so heated isn't calculated."], "caution": "Some of these results are doubtful; see the notes after them.", "values": {"net_doping_per_cm3": [1e+18, 1e+19, 1e+20, 1e+21], "seebeck_coefficient_microvolt_per_K": {"300 K": [-24, -25, -35, -49], "600 K": [-33, -36, -54, -87], "900 K": [-43, -45, -61, -106]}, "seebeck_coefficient_with_scattering_by_density_of_states_microvolt_per_K": {"300 K": [16, 14, -1, -7], "600 K": [19, 18, 12, -12], "900 K": [16, 16, 13, -8]}, "seebeck_coefficient_by_axis_microvolt_per_K": {"a": {"300 K": [-53, -54, -59, -48], "600 K": [-67, -69, -85, -84], "900 K": [-69, -71, -87, -104]}, "b": {"300 K": [-22, -23, -30, -38], "600 K": [-35, -36, -46, -73], "900 K": [-55, -56, -65, -93]}, "c": {"300 K": [28, 27, 13, -75], "600 K": [30, 28, 0, -120], "900 K": [18, 16, -8, -130]}}, "conductivity_over_relaxation_time_1e18_per_ohm_m_s": {"300 K": [9.9, 10, 11, 32], "600 K": [12, 12, 13, 32], "900 K": [15, 16, 16, 32]}, "conductivity_over_relaxation_time_by_axis_1e18_per_ohm_m_s": {"a": {"300 K": [12, 12, 15, 51], "600 K": [15, 15, 17, 49], "900 K": [20, 20, 21, 46]}, "b": {"300 K": [12, 12, 13, 29], "600 K": [14, 14, 15, 29], "900 K": [15, 15, 16, 29]}, "c": {"300 K": [6.1, 6.0, 5.5, 17], "600 K": [8.1, 8.0, 7.7, 18], "900 K": [11, 11, 11, 20]}}, "undoped_seebeck_coefficient_microvolt_per_K": {"300 K": -24, "600 K": -33, "900 K": -43}, "undoped_seebeck_coefficient_with_scattering_by_density_of_states_microvolt_per_K": {"300 K": 16, "600 K": 19, "900 K": 16}, "undoped_seebeck_coefficient_by_axis_microvolt_per_K": {"a": {"300 K": -53, "600 K": -67, "900 K": -69}, "b": {"300 K": -22, "600 K": -35, "900 K": -55}, "c": {"300 K": 28, "600 K": 31, "900 K": 19}}, "undoped_conductivity_over_relaxation_time_1e18_per_ohm_m_s": {"300 K": 9.9, "600 K": 12, "900 K": 15}, "undoped_conductivity_over_relaxation_time_by_axis_1e18_per_ohm_m_s": {"a": {"300 K": 12, "600 K": 15, "900 K": 20}, "b": {"300 K": 12, "600 K": 14, "900 K": 15}, "c": {"300 K": 6.1, "600 K": 8.1, "900 K": 11}}, "undoped_carriers_of_each_sign_per_cm3": {"300 K": 1.1e+20, "600 K": 1.6e+20, "900 K": 2.3e+20}, "fermi_level_above_the_conduction_band_bottom_eV": {"300 K": [0.06, 0.06, 0.09, 0.25], "600 K": [0.05, 0.05, 0.07, 0.24], "900 K": [0.03, 0.03, 0.05, 0.21]}, "conductivity_mass_in_electron_masses": {"300 K": [0.72, 0.73, 0.74, 0.88], "600 K": [0.78, 0.79, 0.8, 0.91], "900 K": [0.87, 0.87, 0.88, 0.99]}, "seebeck_mass_in_electron_masses": {"300 K": [1.2, 1.2, 1.2, 1.7], "600 K": [1.3, 1.3, 1.3, 1.7], "900 K": [1.5, 1.5, 1.5, 1.7]}, "highest_power_factor_over_relaxation_time_1e10_W_per_m_K2_s": {"300 K": 7.9, "600 K": 25, "900 K": 36}, "doping_at_that_power_factor_per_cm3": {"300 K": 1e+21, "600 K": 1e+21, "900 K": 1e+21}, "seebeck_coefficient_at_that_power_factor_microvolt_per_K": {"300 K": -49, "600 K": -87, "900 K": -106}, "overlap_of_these_bands_eV": 0.23}, "structure": {"cell": {"a": 4.354, "b": 8.324, "c": 6.532}, "sites": [["Ca", "2a", 0, 0.087, 0], ["Ca", "2a", 0, 0.373, 0.4349], ["Pt", "2b", 0.5, 0.1576, 0.6855], ["Pt", "2b", 0.5, 0.332, 0.0663], ["P", "2b", 0.5, 0.1165, 0.3168], ["P", "2b", 0.5, 0.4283, 0.7393]], "relaxed_in": "r²SCAN", "starting_structure": "a calculated one from the Materials Project"}, "ground_state": {"method": "r²SCAN", "program": "dft", "energy_above_hull_meV_per_atom": 0, "magnetic_order": "none"}, "notes_on_the_results": {"notes": ["The undoped crystal's own electrons and holes change the coefficient by 10 μV/K or more up to 10²⁰ per cm³ at 300 K, up to 10²⁰ at 600 K and up to 10²¹ at 900 K, and the second set's often at heavier doping and lower temperature too. Those values hang on the overlap, and on giving electrons and holes the same relaxation time. r²SCAN can close a real gap. HSE06 gives these bands no gap.", "The bands have an overlap of 0.23 eV, against an overlap of 0.09 eV without spin–orbit coupling. A narrow gap or an overlap can change much with the method, and these results with it.", "Within 0.3 eV of their bottom, the conduction bands have minima at a point near k = (0.5, 0, 0.22) (2 valleys) and at the zone-boundary point k = (0, 0.5, 0) (one valley, 0.14 eV higher). Here k is in the reciprocal axes of the conventional cell. Valleys with a barrier of under 15 meV between them count as one. Where two bands cross, the interpolation can make the crossing look like a valley.", "The sums count the calculated bands' states within 1.2 eV of the band edges, with BoltzTraP2's limit on the Fermi function's argument (fd._FD_XMAX) set to 60. For the second set, our script finds the mean squared velocity at each energy in bins of 0.005 meV, on up to eight randomly shifted k-meshes.", "BoltzTraP2 interpolated the bands from 1,214 k-points that symmetry leaves distinct, and misses further points near the edges by about 2 meV. The crystal's lattice planes lie up to 8.3 Å apart, so each k-point near a band edge was put on a line of 12 across the zone, at right angles to those planes. As a check, the sums were repeated with lines of half as many, and with a Fourier series that is smoother from one line to the next, and on a coarser mesh of the interpolated bands, each time with other random shifts. That changes the given tables of Seebeck coefficients and conductivities by 4% or less, with a coefficient's size taken as at least 86 μV/K and at most 500.", "If the real crystal has a gap, even HSE06 may leave it too narrow or closed, since the structure was relaxed without one, which can move the bonds that set it.", "The undoped values hang on the overlap, and the coefficient above all on the assumption that electrons and holes have the same relaxation time. At 300, 600 and 900 K the two sets disagree even in its sign, so the bands alone don't settle it.", "The highest power factor is sought among the dopings of 10¹⁷ to 10²¹ per cm³ that give the coefficient the carriers' own sign, and leave the Fermi level within 0.5 eV of the overlap. At 300, 600 and 900 K it is still rising at one of those limits. At 300 and 600 K its coefficient is under 100 μV/K in size, so the carriers' own conduction of heat would leave a poor thermoelectric.", "The remaining notes are on the crystal's structure and ground state.", "The ground state's bands, in r²SCAN, touch or overlap only slightly, and that functional can close a real gap."]}, "run_times": {"this_property": ["r²SCAN+SOC single point with band energies, 7 runs (12 atoms, 224 k-points): from 53 s (bands at 36 k-points) to 6.0 min (bands at 241 k-points) on 16 vCPUs, summing to 17 min.", "BoltzTraP2, band interpolation and Boltzmann transport, 4 runs (12 atoms, 20 bands): from 48 s to 1.7 min (both of those: 1,214 irreducible k-points) on 4 vCPUs (Intel Xeon), summing to 4.7 min.", "BoltzTraP2, band interpolation and search for valleys (12 atoms, 20 bands, 497 irreducible k-points): 9 s on 4 vCPUs (Intel Xeon).", "Together these used 4.9 vCPU-hours."]}}